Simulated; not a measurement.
{"series": "Responses to fields and strains: Ga0.75Sc0.25N with 3n O on anion sites and n cation vacancies, in a cell of 48 formula units, stress-free", "what_changes": "the number n", "about": "These values are gathered from the members' own records, and the series may have further members that aren't given here. A pair of members is compared in the methods that have both. The methods disagree on it if two put it in opposite orders, each by more than any stated margin, and it's otherwise too close to tell if one is within that margin. Signs are counted likewise. A percentage is null where the mean size is within the margin. Agreement between methods doesn't show that they're right.", "quantities": [{"quantity": "the wurtzite phase's static permittivity along c", "methods_and_checks": ["DFT, for one domain at 0 K, from structures that the learned potential PET-MAD proposed. Each functional has its own relaxations. Against measurements, the static permittivity of stress-free cells in r²SCAN+rVV10 had errors of +0 to +1% (2 values) in GaN."], "members": [{"member": "n = 0 (Ga36Sc12N48)", "r²SCAN+rVV10": 12.5, "r²SCAN": 12.57, "PBEsol": 13.21, "LDA": 12.82, "HSE06": 12.13}, {"member": "n = 1 (Ga35Sc12N45O3)", "r²SCAN+rVV10": 12.74, "r²SCAN": 12.81, "PBEsol": 13.5, "LDA": 13.14, "HSE06": 12.41}, {"member": "n = 2 (Ga34Sc12N42O6)", "r²SCAN+rVV10": 12.29, "r²SCAN": 12.29, "PBEsol": 12.94, "LDA": 12.57, "HSE06": 11.79}], "agreement": {"margin": 0.05, "all methods": {"on_each_member's_sign": {"agree": 3, "disagree": 0}, "on_each_pair's_order": {"agree": 3, "disagree": 0}}, "r²SCAN against r²SCAN+rVV10": {"on_each_member's_sign": {"agree": 3, "disagree": 0}, "on_each_pair's_order": {"agree": 3, "disagree": 0}, "mean_difference": 0.0467, "mean_absolute_difference_as_percent_of_the_mean_size": 0.4, "mean_absolute_difference_in_changes_between_members_as_percent_of_their_mean_size": 15.6}, "PBEsol against r²SCAN+rVV10": {"on_each_member's_sign": {"agree": 3, "disagree": 0}, "on_each_pair's_order": {"agree": 3, "disagree": 0}, "mean_difference": 0.707, "mean_absolute_difference_as_percent_of_the_mean_size": 5.6, "mean_absolute_difference_in_changes_between_members_as_percent_of_their_mean_size": 24.4}, "LDA against r²SCAN+rVV10": {"on_each_member's_sign": {"agree": 3, "disagree": 0}, "on_each_pair's_order": {"agree": 3, "disagree": 0}, "mean_difference": 0.333, "mean_absolute_difference_as_percent_of_the_mean_size": 2.7, "mean_absolute_difference_in_changes_between_members_as_percent_of_their_mean_size": 26.7}, "HSE06 against r²SCAN+rVV10": {"on_each_member's_sign": {"agree": 3, "disagree": 0}, "on_each_pair's_order": {"agree": 3, "disagree": 0}, "mean_difference": -0.4, "mean_absolute_difference_as_percent_of_the_mean_size": 3.2, "mean_absolute_difference_in_changes_between_members_as_percent_of_their_mean_size": 37.8}}}, {"quantity": "the wurtzite phase's e33, in C/m²", "methods_and_checks": ["DFT, for one domain at 0 K, from structures that the learned potential PET-MAD proposed. Each functional has its own relaxations. This quantity wasn't checked against measurements in GaN."], "members": [{"member": "n = 0 (Ga36Sc12N48)", "r²SCAN+rVV10": 1.52, "r²SCAN": 1.43, "PBEsol": 1.48, "LDA": 1.58, "HSE06": 1.45}, {"member": "n = 1 (Ga35Sc12N45O3)", "r²SCAN+rVV10": 1.53, "r²SCAN": 1.44, "PBEsol": 1.49, "LDA": 1.6, "HSE06": 1.47}, {"member": "n = 2 (Ga34Sc12N42O6)", "r²SCAN+rVV10": 1.51, "r²SCAN": 1.41, "PBEsol": 1.44, "LDA": 1.56, "HSE06": 1.39}], "agreement": {"margin": 0.015, "all methods": {"on_each_member's_sign": {"agree": 3, "disagree": 0}, "on_each_pair's_order": {"agree": 1, "disagree": 0, "too_close_to_tell": 2}}, "r²SCAN against r²SCAN+rVV10": {"on_each_member's_sign": {"agree": 3, "disagree": 0}, "on_each_pair's_order": {"agree": 1, "disagree": 0, "too_close_to_tell": 2}, "mean_difference": -0.0933, "mean_absolute_difference_as_percent_of_the_mean_size": 6.1, "mean_absolute_difference_in_changes_between_members_as_percent_of_their_mean_size": null}, "PBEsol against r²SCAN+rVV10": {"on_each_member's_sign": {"agree": 3, "disagree": 0}, "on_each_pair's_order": {"agree": 1, "disagree": 0, "too_close_to_tell": 2}, "mean_difference": -0.05, "mean_absolute_difference_as_percent_of_the_mean_size": 3.3, "mean_absolute_difference_in_changes_between_members_as_percent_of_their_mean_size": null}, "LDA against r²SCAN+rVV10": {"on_each_member's_sign": {"agree": 3, "disagree": 0}, "on_each_pair's_order": {"agree": 1, "disagree": 0, "too_close_to_tell": 2}, "mean_difference": 0.06, "mean_absolute_difference_as_percent_of_the_mean_size": 3.9, "mean_absolute_difference_in_changes_between_members_as_percent_of_their_mean_size": null}, "HSE06 against r²SCAN+rVV10": {"on_each_member's_sign": {"agree": 3, "disagree": 0}, "on_each_pair's_order": {"agree": 1, "disagree": 0, "too_close_to_tell": 2}, "mean_difference": -0.0833, "mean_absolute_difference_as_percent_of_the_mean_size": 5.5, "mean_absolute_difference_in_changes_between_members_as_percent_of_their_mean_size": null}}}, {"quantity": "the wurtzite phase's d33 with its plane clamped, in pm/V", "methods_and_checks": ["DFT, for one domain at 0 K, from structures that the learned potential PET-MAD proposed. Each functional has its own relaxations. This quantity wasn't checked against measurements in GaN."], "members": [{"member": "n = 0 (Ga36Sc12N48)", "r²SCAN+rVV10": 5.64, "r²SCAN": 5.3, "PBEsol": 5.78, "LDA": 5.87, "HSE06": 5.33}, {"member": "n = 1 (Ga35Sc12N45O3)", "r²SCAN+rVV10": 6.1, "r²SCAN": 5.73, "PBEsol": 6.27, "LDA": 6.4, "HSE06": 5.74}, {"member": "n = 2 (Ga34Sc12N42O6)", "r²SCAN+rVV10": 6.32, "r²SCAN": 5.83, "PBEsol": 6.32, "LDA": 6.54, "HSE06": 5.66}], "agreement": {"margin": 0.05, "all methods": {"on_each_member's_sign": {"agree": 3, "disagree": 0}, "on_each_pair's_order": {"agree": 2, "disagree": 1}}, "r²SCAN against r²SCAN+rVV10": {"on_each_member's_sign": {"agree": 3, "disagree": 0}, "on_each_pair's_order": {"agree": 3, "disagree": 0}, "mean_difference": -0.4, "mean_absolute_difference_as_percent_of_the_mean_size": 6.6, "mean_absolute_difference_in_changes_between_members_as_percent_of_their_mean_size": 22.1}, "PBEsol against r²SCAN+rVV10": {"on_each_member's_sign": {"agree": 3, "disagree": 0}, "on_each_pair's_order": {"agree": 2, "disagree": 0, "too_close_to_tell": 1}, "mean_difference": 0.103, "mean_absolute_difference_as_percent_of_the_mean_size": 1.7, "mean_absolute_difference_in_changes_between_members_as_percent_of_their_mean_size": 25.0}, "LDA against r²SCAN+rVV10": {"on_each_member's_sign": {"agree": 3, "disagree": 0}, "on_each_pair's_order": {"agree": 3, "disagree": 0}, "mean_difference": 0.25, "mean_absolute_difference_as_percent_of_the_mean_size": 4.2, "mean_absolute_difference_in_changes_between_members_as_percent_of_their_mean_size": 11.8}, "HSE06 against r²SCAN+rVV10": {"on_each_member's_sign": {"agree": 3, "disagree": 0}, "on_each_pair's_order": {"agree": 2, "disagree": 1}, "mean_difference": -0.443, "mean_absolute_difference_as_percent_of_the_mean_size": 7.4, "mean_absolute_difference_in_changes_between_members_as_percent_of_their_mean_size": 51.5}}}, {"quantity": "the wurtzite phase's thickness coupling kt², in %", "methods_and_checks": ["DFT, for one domain at 0 K, from structures that the learned potential PET-MAD proposed. Each functional has its own relaxations. This quantity wasn't checked against measurements in GaN."], "members": [{"member": "n = 0 (Ga36Sc12N48)", "r²SCAN+rVV10": 7.2, "r²SCAN": 6.4, "PBEsol": 6.8, "LDA": 7.5, "HSE06": 6.7}, {"member": "n = 1 (Ga35Sc12N45O3)", "r²SCAN+rVV10": 7.6, "r²SCAN": 6.8, "PBEsol": 7.3, "LDA": 8.1, "HSE06": 7.1}, {"member": "n = 2 (Ga34Sc12N42O6)", "r²SCAN+rVV10": 8.1, "r²SCAN": 7.0, "PBEsol": 7.4, "LDA": 8.4, "HSE06": 7.0}], "agreement": {"margin": 0.15, "all methods": {"on_each_member's_sign": {"agree": 3, "disagree": 0}, "on_each_pair's_order": {"agree": 2, "disagree": 0, "too_close_to_tell": 1}}, "r²SCAN against r²SCAN+rVV10": {"on_each_member's_sign": {"agree": 3, "disagree": 0}, "on_each_pair's_order": {"agree": 3, "disagree": 0}, "mean_difference": -0.9, "mean_absolute_difference_as_percent_of_the_mean_size": 11.8, "mean_absolute_difference_in_changes_between_members_as_percent_of_their_mean_size": 33.3}, "PBEsol against r²SCAN+rVV10": {"on_each_member's_sign": {"agree": 3, "disagree": 0}, "on_each_pair's_order": {"agree": 2, "disagree": 0, "too_close_to_tell": 1}, "mean_difference": -0.467, "mean_absolute_difference_as_percent_of_the_mean_size": 6.1, "mean_absolute_difference_in_changes_between_members_as_percent_of_their_mean_size": 44.4}, "LDA against r²SCAN+rVV10": {"on_each_member's_sign": {"agree": 3, "disagree": 0}, "on_each_pair's_order": {"agree": 3, "disagree": 0}, "mean_difference": 0.367, "mean_absolute_difference_as_percent_of_the_mean_size": 4.8, "mean_absolute_difference_in_changes_between_members_as_percent_of_their_mean_size": 22.2}, "HSE06 against r²SCAN+rVV10": {"on_each_member's_sign": {"agree": 3, "disagree": 0}, "on_each_pair's_order": {"agree": 2, "disagree": 0, "too_close_to_tell": 1}, "mean_difference": -0.7, "mean_absolute_difference_as_percent_of_the_mean_size": 9.2, "mean_absolute_difference_in_changes_between_members_as_percent_of_their_mean_size": 66.7}}}, {"quantity": "the wurtzite phase's C33, in GPa", "methods_and_checks": ["DFT, for one domain at 0 K, from structures that the learned potential PET-MAD proposed. Each functional has its own relaxations. Against measurements, the stiffness of stress-free cells in r²SCAN+rVV10 had errors of −2 to +5% (5 values) in GaN."], "members": [{"member": "n = 0 (Ga36Sc12N48)", "r²SCAN+rVV10": 269.0, "r²SCAN": 270.0, "PBEsol": 256.0, "LDA": 269.0, "HSE06": 273.0}, {"member": "n = 1 (Ga35Sc12N45O3)", "r²SCAN+rVV10": 251.0, "r²SCAN": 252.0, "PBEsol": 238.0, "LDA": 250.0, "HSE06": 255.0}, {"member": "n = 2 (Ga34Sc12N42O6)", "r²SCAN+rVV10": 239.0, "r²SCAN": 241.0, "PBEsol": 228.0, "LDA": 238.0, "HSE06": 245.0}], "agreement": {"margin": 1.5, "all methods": {"on_each_member's_sign": {"agree": 3, "disagree": 0}, "on_each_pair's_order": {"agree": 3, "disagree": 0}}, "r²SCAN against r²SCAN+rVV10": {"on_each_member's_sign": {"agree": 3, "disagree": 0}, "on_each_pair's_order": {"agree": 3, "disagree": 0}, "mean_difference": 1.33, "mean_absolute_difference_as_percent_of_the_mean_size": 0.5, "mean_absolute_difference_in_changes_between_members_as_percent_of_their_mean_size": 3.3}, "PBEsol against r²SCAN+rVV10": {"on_each_member's_sign": {"agree": 3, "disagree": 0}, "on_each_pair's_order": {"agree": 3, "disagree": 0}, "mean_difference": -12.3, "mean_absolute_difference_as_percent_of_the_mean_size": 4.9, "mean_absolute_difference_in_changes_between_members_as_percent_of_their_mean_size": 6.7}, "LDA against r²SCAN+rVV10": {"on_each_member's_sign": {"agree": 3, "disagree": 0}, "on_each_pair's_order": {"agree": 3, "disagree": 0}, "mean_difference": -0.667, "mean_absolute_difference_as_percent_of_the_mean_size": 0.3, "mean_absolute_difference_in_changes_between_members_as_percent_of_their_mean_size": 3.3}, "HSE06 against r²SCAN+rVV10": {"on_each_member's_sign": {"agree": 3, "disagree": 0}, "on_each_pair's_order": {"agree": 3, "disagree": 0}, "mean_difference": 4.67, "mean_absolute_difference_as_percent_of_the_mean_size": 1.8, "mean_absolute_difference_in_changes_between_members_as_percent_of_their_mean_size": 6.7}}}]}